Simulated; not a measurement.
{"film": "amorphous In–Ga–Zn oxide (In:Ga:Zn = 3:1:1)", "defect": "one H in an oxygen vacancy", "method": "Plane-wave PAW DFT in VASP 6.6.1, with the potentials In_d, Ga_d_GW, Zn, O and H, at 450 eV, in a periodic amorphous cell of about 72 metal atoms, made self-consistent at the one k-point (¼, ¼, ¼). Each run begins with a rough one in PBEsol, which in a charged cell gives a BRMIX warning, as it starts from neutral atoms. Every run is a single point at a structure that r²SCAN relaxed in our DFT code, in a cell that a learned potential had quenched. A defect's structure is a minimum from a search about one site. It needn't be the lowest there, nor its charge the stable one. The cell has one defect for about 100 O, and a uniform background cancels any charge. Its O are matched to the perfect film's by the least movement, which also names any vacant site, and a distance from the defect is from the nearest of that site and its H. r²SCAN and LAK are meta-GGAs, and HSE06 is a screened hybrid. A quadrupole coupling, as NMR sees it, is C_Q = eQV_zz/h, where V_zz is the largest principal value in size of the electric field gradient at the nucleus, with the atoms at rest and no spin. η is that tensor's asymmetry, from 0 to 1, and near 1 the sign of C_Q means little. Q is 2.85783 for ²H, −25.58 for ¹⁷O, 772 for ¹¹⁵In, 107 for ⁷¹Ga and 122 for ⁶⁷Zn, in mb (Pyykkö, Mol. Phys. 116, 1328, 2018), the last good to 8%. The cores are frozen, so their polarisation is left out. The atoms described are any H, any hydroxyl's O, the nearest metal to any H on metal and, where electrons are trapped, the nearby metal or pair of metals whose spheres gain most s electrons in r²SCAN. Beside an H, those must also match the metals that hold the electrons in our DFT code. If that leaves no O or no metal, the most changed one is added, which is that within 4 Å whose 1s level the defect moves most, up or down. In, Ga and Zn count as bonded to O within 2.65, 2.35 and 2.5 Å, and to H within 2.45, 2.2 and 2.25, and H to O within 1.3.", "film's_making": "The film is modelled by 8 cubic, periodic and stoichiometric cells of 168 atoms, with no surface and no hydrogen of their own. A learned potential cooled each from a melt, at 10 K/ps from 1,900 to 700 K, at no pressure. r²SCAN relaxed the cells to zero pressure, though a cube keeps a shear stress of about 1 GPa, and aged them: it put a vacancy (neutral, and +2) or a proton at each O, or a hydride beside each metal atom, relaxed, undid that and relaxed again, and kept any form that was over 0.04 eV lower with no O–O or metal–metal bond. A wider search can still find lower ones. A sputtered or ALD film isn't made so, and its structure may differ.", "known_errors": "Against PySCF's r²SCAN with all electrons in 11 small molecules, the gradients at In, Ga and Zn were on average 10 to 12% too small with the usual potentials, and 2 to 4% with semicore ones, which free the next s and p shells. With either they were about 4% too small at O, and 3% too large at H. In four cells of amorphous InGaZnO₄, semicore potentials raised In's by 10%, Ga's by 9% and Zn's by 4%. No value here is corrected for that. In five defects' cells with the usual potentials, a cutoff of 600 eV or four k-points moved an element's in r²SCAN by under 1% on average. No larger cell was tried, and no second code has repeated a film.", "lab_check": "Against seven measured couplings of Zn, Ga and O in crystalline oxides and hydroxides, r²SCAN's median miss was 20%, which misses our bar of 15%, LAK's 20% and HSE06's 18%. r²SCAN's were 20 to 26% too small at three Ga, 43% at the one Zn, and up to 17% too large at three O. With semicore potentials, which we tried afterwards, its median miss was 18%. We found none at In or H, or in a film.", "series": "Quadrupole couplings: single H atoms in oxygen vacancies in amorphous In–Ga–Zn oxide (In:Ga:Zn = 3:1:1)", "cell": {"name": "cell 1, site 124", "atoms_with_no_defect": "In42 Ga14 Zn14 O98", "side_Å": 13.01, "film's_density_g/cm³": 6.27}, "charge": "−1", "hydrogen_is": "H on metal", "metals_about_the_vacant_site_in_the_perfect_film": "In3", "atoms_within_4_Å_of_the_defect_or_described_below,_by_their_numbers_in_this_cell,_xyz_in_Å": "the vacant site: 0.27 0.96 -1.21; H 167: 0.00 0.00 0.00; Zn 59: -0.92 -1.25 -0.63; In 25: 1.42 0.92 -2.56; In 7: 1.65 0.29 0.74; In 21: -1.32 1.34 -2.35; O 156: 0.43 0.21 2.61; O 105: 1.64 2.33 0.61; O 159: -0.91 -2.45 0.93; O 78: 2.93 0.02 -1.06; O 70: 0.02 -1.93 -2.10; O 76: -2.47 -0.41 -1.48; O 119: -2.67 -0.03 1.43; In 28: -1.29 -1.10 2.54; O 165: 2.14 -1.82 1.26; O 141: -1.21 3.10 0.72; O 162: 2.90 2.52 -2.39; O 146: -1.20 -0.21 -3.91; O 106: 1.80 -0.74 -3.88; In 24: 2.58 3.68 -0.60; In 22: -2.95 2.02 0.71; O 121: 1.54 1.88 -4.61; O 113: -3.18 2.40 -1.64; Ga 45: 0.11 -1.63 -3.96; O 158: -1.63 2.77 -3.93; Zn 61: -3.75 -1.03 -0.18; In 2: 0.88 -3.43 1.79", "about_this_form": ["Its H is bonded as at charge +1, and metals nearby trap the two further electrons. Except in Ga-rich films with no In, such forms nearly always lie over their site's form at +1 in HSE06, even with the Fermi level at the conduction edge."], "nuclei": [{"nucleus": "²H of atom 167", "is": "an H on metal", "neighbours_(and_how_many_O_each_metal_has)": "Zn at 1.68 Å (3 O), In at 1.83 Å (5 O); nearest O at 2.66 and 2.77 Å", "C_Q_MHz": {"r²SCAN": 0.076, "LAK": 0.078, "HSE06": 0.079}, "η": {"r²SCAN": 0.15, "LAK": 0.14, "HSE06": 0.15}}, {"nucleus": "¹⁷O of atom 146", "is": "the most changed O within 4 Å", "neighbours_(and_how_many_O_each_metal_has)": "Ga at 1.93 Å (5 O), Zn at 1.96 Å (4 O), Zn at 2.02 Å (4 O), In at 2.20 Å (4 O)", "from_the_defect_Å": 3.29, "in_the_perfect_film": "Ga at 1.94 Å (5 O), Zn at 1.98 Å (4 O), Zn at 2.14 Å (5 O), In at 2.15 Å (5 O)", "moved_from_there_Å": 0.12, "in_the_perfect_film_in_r²SCAN": {"C_Q_MHz": -3.01, "η": 0.67}, "C_Q_MHz": {"r²SCAN": -2.98, "LAK": -2.94, "HSE06": -3.1}, "η": {"r²SCAN": 0.16, "LAK": 0.13, "HSE06": 0.17}}, {"nucleus": "⁶⁷Zn of atom 59", "is": "the nearest metal to an H on metal", "neighbours": "O at 1.88, 1.95 and 1.97 Å; H at 1.68 Å; nearest metal Zn at 2.88 Å", "from_the_defect_Å": 1.68, "in_the_perfect_film": "O at 1.88, 1.93, 1.99 and 2.09 Å; nearest metal Zn at 2.74 Å", "moved_from_there_Å": 0.88, "in_the_perfect_film_in_r²SCAN": {"C_Q_MHz": 21.2, "η": 0.18}, "C_Q_MHz": {"r²SCAN": 17.2, "LAK": 17.0, "HSE06": 17.5}, "η": {"r²SCAN": 0.42, "LAK": 0.43, "HSE06": 0.41}}, {"nucleus": "¹¹⁵In of atom 21", "is": "a metal with a share of the trapped electrons", "neighbours": "O at 2.16, 2.20, 2.25 and 2.27 Å; nearest metal In at 2.78 Å", "from_the_defect_Å": 1.99, "in_the_perfect_film": "O at 2.06, 2.14, 2.15, 2.15 and 2.19 Å; nearest metal Zn at 2.98 Å", "moved_from_there_Å": 0.27, "s_electrons_gained_in_r²SCAN": 0.12, "in_the_perfect_film_in_r²SCAN": {"C_Q_MHz": -103, "η": 0.98}, "C_Q_MHz": {"r²SCAN": -170, "LAK": -181, "HSE06": -182}, "η": {"r²SCAN": 0.77, "LAK": 0.69, "HSE06": 0.77}}, {"nucleus": "¹¹⁵In of atom 25", "is": "a metal with a share of the trapped electrons", "neighbours": "O at 2.15, 2.19, 2.27 and 2.31 Å; nearest metal In at 2.78 Å", "from_the_defect_Å": 1.77, "in_the_perfect_film": "O at 2.06, 2.07, 2.18, 2.18 and 2.18 Å; nearest metal In at 3.11 Å", "moved_from_there_Å": 0.36, "s_electrons_gained_in_r²SCAN": 0.12, "in_the_perfect_film_in_r²SCAN": {"C_Q_MHz": -211, "η": 0.62}, "C_Q_MHz": {"r²SCAN": -208, "LAK": -225, "HSE06": -223}, "η": {"r²SCAN": 0.62, "LAK": 0.57, "HSE06": 0.61}}], "other_atoms_within_4_Å": {"columns": "the atom (and its neighbours), its distance from the defect in Å, C_Q in MHz in the perfect film in r²SCAN, the same here in r²SCAN, LAK and HSE06, and η here in r²SCAN", "rows": ["In 7 (5 O and 1 H, was 6 O) 1.83 216 131 132 135 0.56", "O 156 (In4) 2.66 -2.41 -2.06 -1.97 -2.19 0.77", "O 105 (In3) 2.66 4.04 5.16 4.71 5.44 0.28", "O 159 (In3Zn) 2.77 2.67 2.40 2.23 2.55 0.32", "O 78 (In4) 2.83 2.90 3.52 3.25 3.77 0.45", "O 70 (InGaZn) 2.86 3.02 4.89 4.53 5.14 0.30", "O 76 (InZn3) 2.91 -3.46 3.66 3.48 3.78 0.55", "O 119 (In3Zn) 3.03 2.07 2.07 1.98 2.20 0.83", "In 28 (6 O) 3.06 64 80 79 84 0.29", "O 165 (In4) 3.08 3.44 3.89 3.66 4.11 0.61", "O 141 (In2Zn) 3.24 -4.99 -4.84 -4.47 -5.19 0.81", "O 162 (In4) 3.28 -2.41 -2.00 -1.99 -2.03 0.56", "O 106 (In2GaZn) 3.51 2.91 2.69 2.57 2.71 0.43", "In 24 (5 O) 3.62 -322 -303 -299 -323 0.83", "In 22 (5 O, was 6 O) 3.64 -301 -354 -351 -376 0.37", "O 121 (In4) 3.75 1.11 -1.30 -1.28 -1.37 0.66", "O 113 (In4) 3.76 -2.73 -2.97 -2.81 3.12 0.95", "Ga 45 (5 O) 3.78 16.1 14.9 15.1 15.5 0.20", "O 158 (In3) 3.78 5.07 4.50 4.03 4.83 0.67", "Zn 61 (5 O) 3.90 27.4 27.5 28.3 27.8 0.75", "In 2 (6 O) 3.97 -193 -176 -172 -185 0.46"]}, "run_times": ["r²SCAN ground state, with core levels and field gradients, in VASP, 2 runs (168 atoms): 529 to 709 s each on 16 vCPUs (Intel Xeon).", "LAK ground state, with core levels and field gradients, in VASP (168 atoms): 905 s on 16 vCPUs (AMD EPYC).", "HSE06 ground state, with core levels and field gradients, in VASP (168 atoms): 4,401 s on 16 vCPUs (AMD EPYC)."]}